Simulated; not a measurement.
{"formula": "Zr3Ni2PtAl3", "space_group": "P-62m", "property": "electric field gradients and quadrupole couplings", "method": {"name": "r²SCAN", "program": "our DFT code", "known_error": "These runs use's own PAW data, which differ from the ground state's."}, "notes": ["The gradients are for atoms at rest. Vzz is the tensor's principal value of largest size. A coupling is the size of eQVzz/h, for the isotope's tabulated quadrupole moment Q (Stone, IAEA, INDC(NDS)-0833, 2021).", "Spin–orbit coupling is left out, which can move the gradients at and beside Pt. In our tests it moved some heavy elements' by next to nothing, and Bi's in Bi₂Se₃ by over half.", "We haven't compared a gradient at Pt with measurement, so the known error doesn't cover it."], "caution": "Some of these results are doubtful; see the notes after them.", "values": {"sites": {"Zr": {"Vzz_1e21_V_per_m2": -3.57, "asymmetry": 0.95, "isotope": "91Zr", "quadrupole_coupling_size_MHz": 15.2, "highest_NQR_line_MHz": 4.05}, "Ni": {"Vzz_1e21_V_per_m2": 2.38, "asymmetry": 0.0, "isotope": "61Ni", "quadrupole_coupling_size_MHz": 9.3, "highest_NQR_line_MHz": 4.65}, "Pt": {"Vzz_1e21_V_per_m2": -10.6, "asymmetry": 0.0, "Vzz_axis": "along c"}, "Al": {"Vzz_1e21_V_per_m2": -0.59, "asymmetry": 0.52, "isotope": "27Al", "quadrupole_coupling_size_MHz": 2.08, "highest_NQR_line_MHz": 0.595}}}, "structure": {"cell": {"a": 6.614, "c": 3.925}, "sites": [["Zr", "3f", 0.4237, 0, 0], ["Ni", "2d", "1/3", "2/3", 0.5], ["Pt", "1a", 0, 0, 0], ["Al", "3g", 0.7475, 0, 0.5]], "relaxed_in": "r²SCAN", "starting_structure": "a calculated one from the Open Quantum Materials Database"}, "ground_state": {"method": "r²SCAN", "program": "our DFT code", "energy_above_hull_meV_per_atom": 26, "magnetic_order": "none"}, "notes_on_the_results": {"notes": ["By Löwdin's projections in our DFT code, Pt's d orbitals hold 8.94 electrons, and dxy + dx²−y² − (dxz + dyz)/2 − dz² is −0.03, with z along the axis of Vzz. These counts move charge from anions to cations, so they compare only between sites with like neighbours, and to about 0.03 electron. A positive imbalance makes Vzz more positive, but uneven p orbitals, which aren't counted, often outweigh it.", "The gradient at Pt is what is left of large parts that cancel.", "The gradient at Ni is less sure than the known error says. In our repeats of gradients over 0.3 × 10²¹ V/m² that passed our other checks, our DFT code's and VASP's sizes differed by over a quarter at 17 of 48 sites of Ni, against 4% of the sites of most other elements.", "At Zr, Ni and Al, a coarser mesh of k-points may change the gradient by up to a quarter, or by 0.04 × 10²¹ V/m² where it is small.", "Where the asymmetry is near 1, Vzz's sign and axis say little."]}, "run_times": {"this_property": ["Our DFT code, r²SCAN single point with electric field gradients (9 atoms, 3,087 k-points): 2.6 min on 4 vCPUs (Intel Xeon).", "Our DFT code, r²SCAN single point with electric field gradients on a coarser k-mesh as a check (9 atoms, 1,600 k-points): 78 s on 4 vCPUs (Intel Xeon).", "Our DFT code, r²SCAN single point (9 atoms, 832 k-points): 28 s on 4 vCPUs (AMD EPYC).", "Together these used 18 vCPU-minutes."]}}